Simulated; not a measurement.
{"reaction": "[BCl2Br]2 → 2 BCl2Br", "what": "Splitting the dimer of bromodichloroborane, in the gas", "about": "Each species is calculated as one uncharged molecule in vacuum, in its lowest form found, whatever its form in a real solid, liquid or vapour. Molecules are chosen to fill series, and some have never been made.", "series": ["Splitting the dimer of MCl2Br, in the gas", "Splitting the dimer of BBrZ2, in the gas", "Splitting the dimer of BCl2Z, in the gas"], "method": {"program": "The DFT code, in Gaussian basis sets, with all electrons and scalar relativity (X2C).", "structures": "Shapes, conformers and spins were searched with the learned potential OrbMol-v2. The lowest few of each spin were then relaxed in PBE0-D3(BJ), which also gave the harmonic vibrations. That used x2c-TZVPPall on C and H, and the energies' basis on other atoms.", "energies": "Single points on those structures, each with a search for lower electronic states, in x2c-TZVPPall (quadruple zeta from K on) with added diffuse functions, and with no counterpoise correction. Open shells are unrestricted, and so is a singlet where that lowers it. Each species has the spin that is lowest in ωB97M-V, which is the main method. ωB97M(2) is a double hybrid.", "CCSD(T)": "On restricted Hartree–Fock orbitals, in x2c-TZVPPall, plus MP2's change on going to x2c-QZVPPall with added diffuse functions. Hf to Hg instead have cc-pwCVTZ-PP and cc-pwCVQZ-PP, with core potentials. The valence is correlated, with any shells just under it, and the rest is frozen. It isn't extrapolated to a complete basis.", "thermal_terms": "An ideal gas at 1 bar, of rigid rotors with PBE0-D3(BJ)'s unscaled harmonic vibrations. The entropy of modes under about 100 cm⁻¹ is damped by Grimme's formula. Only one conformer counts, so entropies and free energies of floppy molecules are rough. All the methods share these terms, and the spin–orbit shift.", "charges_and_bond_orders": "Intrinsic charges and spin populations come from the DFT code's own form of intrinsic atomic orbitals, and bond orders are Wiberg–Mayer indices in similar orbitals.", "spin_orbit_coupling": "Only degenerate radicals' first-order lowering is counted, from their PBE0 orbitals, or for a free atom from the DFT code's built-in PBE atom."}, "check_against_measurements": "This reaction counts as unchecked, as the check had too few cases like it. On 20 measured enthalpies of splitting dimers (halides of Li, Na, K, Al, Ga, In, Sn and Fe, and Al2Me6), ωB97M-V is off by a mean of 5 kJ/mol (3.1%), and passes the marks that were set beforehand.", "check_of_the_search": "Of 139 random reactions that were searched again, with 2.5 times the effort and other random starts, 0 of 263 species and 2 of 32 saddles came out over 4 kJ/mol lower. The largest fall in a barrier was 41 kJ/mol (13%). The reaction enthalpies moved by a mean of 0.1 kJ/mol (0.04%). That leaves out 1 whose repeat hadn't ended.", "products_less_reactants": {"enthalpy_at_298_K_kJ_per_mol": {"ωB97M-V": 10.0, "PBE0-D3(BJ)": 9.6, "r²SCAN-D4": 7.7, "ωB97M(2)": 8.5, "CCSD(T)": 9.3}, "agreement": "The 5 values agree on its sign. They span 2 kJ/mol, or 23% of ωB97M-V's.", "its_parts_kJ_per_mol": {"ωB97M-V electronic energy": 14.9, "spin–orbit shift": 0.0, "PBE0-D3(BJ) zero-point energy": -1.0, "heating to 298 K": -3.9}, "PBE0-D3(BJ)_entropy_at_298_K_J_per_mol_K": 150, "ωB97M-V_Gibbs_energy_at_1_bar_kJ_per_mol": {"298 K": -35, "500 K": -70, "700 K": -106}, "D3(BJ)_dispersion's_part_of_PBE0's_value_kJ_per_mol": 14.3}, "ceilings_on_the_rate": {"method": "A rough ceiling, as no path was searched: the equilibrium constant, times the rate at which the two products would rejoin if every collision of hard spheres 5 Å across did so, and at most kT/h. A barrier to rejoining, a change of spin or the need to line up makes the real rate lower, perhaps by powers of ten. It's the forward rate alone, in the high-pressure limit, so a small molecule at a reactor's pressure can be far slower, and a surface far faster. The rates aren't checked against measurements, and an error of 10 kJ/mol changes one 8-fold at 300 °C. The methods share their entropies, whose error can be tenfold too, and isn't in the spread.", "200 °C": "In every method it's at the cap that kT/h sets, 10^13.0 per s, so the energies don't limit it.", "300 °C": "In every method it's at the cap that kT/h sets, 10^13.1 per s, so the energies don't limit it.", "400 °C": "In every method it's at the cap that kT/h sets, 10^13.1 per s, so the energies don't limit it."}, "species": [{"species": "[BCl2Br]2", "name": "bromodichloroborane dimer", "formula": "B2Br2Cl4", "spin": "singlet", "starts_relaxed": {"by the learned potential": 48, "by DFT, until clearly higher": 7}, "in_PBE0-D3(BJ)": {"bonds_to_the_centre": [{"ligand": "Cl", "count": 4, "distances_Å": {"B–Cl": 1.733}, "bond_order": 1.23, "relaxed_force_constant_N_per_m": 366, "ligand's_intrinsic_charge_e": -0.03}, {"ligand": "Br", "count": 2, "distances_Å": {"B–Br": 1.902}, "bond_order": 1.2, "relaxed_force_constant_N_per_m": 285, "ligand's_intrinsic_charge_e": 0.0}], "angles_degrees": {"Br–B–Cl": [120], "Cl–B–Cl": [120]}, "distance_between_the_centres_Å": 3.959, "bond_order_between_the_centres": 0.0, "centre's_charge_e": {"intrinsic": 0.07, "Bader": 1.94}, "dipole_moment_D": 0.04, "highest_filled_level_eV": -8.66, "orbital_gap_eV": 6.71, "zero_point_energy_kJ_per_mol": 38.5, "entropy_at_298_K_J_per_mol_K": 471, "strongest_harmonic_infrared_bands_[cm⁻¹,km/mol]": [[422, 17], [881, 34], [893, 484], [970, 95], [982, 483]], "atoms_Å": "B 0.000 0.000 0.000; Cl 0.977 1.271 0.658; Cl 0.391 -1.660 0.311; Br -1.523 0.429 -1.055; B 0.947 1.341 -3.603; Cl -0.238 1.061 -4.837; Cl 1.130 2.915 -2.903; Br 2.065 -0.086 -3.027"}}, {"species": "BCl2Br", "name": "bromodichloroborane", "formula": "BBrCl2", "spin": "singlet", "starts_relaxed": {"by the learned potential": 16, "by DFT, until clearly higher": 3}, "in_PBE0-D3(BJ)": {"bonds_to_the_centre": [{"ligand": "Cl", "count": 2, "distances_Å": {"B–Cl": 1.735}, "bond_order": 1.22, "relaxed_force_constant_N_per_m": 364, "ligand's_intrinsic_charge_e": -0.04}, {"ligand": "Br", "count": 1, "distances_Å": {"B–Br": 1.898}, "bond_order": 1.22, "relaxed_force_constant_N_per_m": 291, "ligand's_intrinsic_charge_e": 0.0}], "angles_degrees": {"Br–B–Cl": [120], "Cl–B–Cl": [120]}, "centre's_charge_e": {"intrinsic": 0.08, "Bader": 1.94}, "dipole_moment_D": 0.03, "highest_filled_level_eV": -8.65, "orbital_gap_eV": 6.77, "zero_point_energy_kJ_per_mol": 18.8, "entropy_at_298_K_J_per_mol_K": 310, "strongest_harmonic_infrared_bands_[cm⁻¹,km/mol]": [[413, 1], [432, 2], [893, 338], [973, 320]], "atoms_Å": "B 0.000 0.000 0.000; Cl 0.498 -1.165 -1.185; Cl 0.045 1.694 -0.370; Br -0.596 -0.582 1.706"}}], "notes_on_the_results": {"remarks": ["The lowest dimer found is a loose pair, with no bonded bridge."]}, "run_times": ["search over shapes, conformers and spins, with the learned potential OrbMol-v2, 2 runs (4 to 8 atoms): 17 to 63 s each on 4 vCPUs (AMD EPYC).", "PBE0-D3(BJ) relaxations and vibrations, in the DFT code (8 atoms): 722 s on 8 vCPUs (AMD EPYC).", "single points in four functionals, with PBE0's charges and bond orders, in the DFT code (8 atoms): 82 s on 8 vCPUs (AMD EPYC).", "PBE0-D3(BJ) relaxations and vibrations, in the DFT code (4 atoms): 131 s on 4 vCPUs (AMD EPYC).", "single points in four functionals, with PBE0's charges and bond orders, in the DFT code (4 atoms): 39 s on 4 vCPUs (AMD EPYC).", "CCSD(T) in a triple-zeta basis, and MP2 in a quadruple-zeta one, in the DFT code (8 atoms): 207 s on 16 vCPUs (AMD EPYC).", "CCSD(T) in a triple-zeta basis, and MP2 in a quadruple-zeta one, in the DFT code (4 atoms): 19 s on 8 vCPUs (AMD EPYC)."]}